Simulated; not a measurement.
{"formula": "Ba2Sr", "space_group": "Cm", "property": "electric field gradients and quadrupole couplings", "method": {"name": "r²SCAN", "program": "dft", "known_error": "In our tests on 74 crystals, none a known magnet or with a U, 83 quadrupole couplings lay typically 10% from the measured ones, but small ones can be far off, and in four salts with nearly degenerate d orbitals Fe's Mössbauer splittings were mostly 1.6 to 3 times too large."}, "caution": "Some of these results are doubtful; see the notes after them.", "structure": {"cell": {"a": 16.422, "b": 4.506, "c": 10.633, "beta": 104.52}, "sites": [["Ba", "2a", 0, 0, 0], ["Ba", "2a", 0.0535, 0, 0.6095], ["Ba", "2a", 0.3304, 0, 0.6669], ["Ba", "2a", 0.6662, 0, 0.3309], ["Sr", "2a", 0.3862, 0, 0.272], ["Sr", "2a", 0.7231, 0, 0.9486]], "relaxed_in": "r²SCAN", "starting_structure": "a calculated one from the Alexandria database"}, "values": {"sites": null}, "ground_state": {"method": "r²SCAN", "program": "dft", "energy_above_hull_meV_per_atom": 0, "magnetic_order": "ferromagnetic", "kind_of_order_is_decided_in_this_method": false}, "notes_on_the_results": {"notes": ["The run for the nuclei lost most of the crystal's weak moments, so its values aren't those of the magnetic state.", "The gradients are for atoms at rest. Vzz is the tensor's principal value of largest size, in 10²¹ V/m², and η its asymmetry. C_Q is the size of eQVzz/h, for ¹³⁷Ba, which has spin 3/2 and Q = +236 mb (Stone, IAEA, INDC(NDS)-0833, 2021). A site's number counts its element's sites in the structure's order. None is given as a value, since a gradient at Ba didn't settle.", "The gradient at Ba1 didn't settle, since its Vzz of about −2.21 changes by 3.48 on a coarser mesh of k-points.", "At Ba2, Vzz = −2.12 and η = 0.41, so ¹³⁷Ba has C_Q = 12.1 MHz and its NQR line at 6.21 MHz. A coarser mesh of k-points changes it by 15%.", "The gradient at Ba3 didn't settle, since its Vzz of about −2.16 changes by 3.22 on a coarser mesh of k-points.", "The gradient at Ba4 didn't settle, since its Vzz of about −2.36 changes by 3.48 on a coarser mesh of k-points.", "Vzz at other sites: Sr1 −0.17, Sr2 +0.26 (with η = 0.81, so of unsure sign). Vzz at Sr is unsure, since it changes much with the k-points.", "At another element's site that isn't called unsure, a coarser mesh of k-points may change the gradient by up to a quarter, or by 0.04 × 10²¹ V/m² where it is small.", "The remaining notes are on the crystal's structure and ground state.", "DFT often gives a metal weak moments that the real one lacks, so this one's may not be real."]}, "run_times": {"this_property": ["r²SCAN single point with electric field gradients, 2 runs (6 atoms, spin-polarised): 10 min (480 k-points) and 10 min (1,152 k-points) on 16 vCPUs (Intel Xeon)."]}}